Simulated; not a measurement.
{"formula": "Ti3BO", "space_group": "Cmcm", "property": "optical response and colour of a metal", "method": {"name": "r²SCAN", "program": "dft", "known_error": "In our tests on 21 metals, its reflectance near 633 nm missed the measured one by 4 percentage points in the median, but by 19 to 28 in copper, TiN and AuAl₂, and in an earlier test by 38 in VN."}, "notes": ["The spectrum is that of independent particles, without local fields or spin–orbit coupling. The free electrons' damping isn't calculated, but taken as 0.1 eV. The transitions between bands are smeared by 0.1 eV, and their lifetimes, which would smooth peaks and dips, are left out.", "A reflectance is a flat surface's at normal incidence, and the colour is that of its mirror reflection in daylight. They and ε are means over polarisations. The film is free-standing and has that mean ε, and the sunlight is AM1.5G. The sphere is far smaller than the wavelength, and a value for a range is a mean over photon energy.", "The lowest plasmon is taken as the first energy at which ε₁ rises through zero with an ε₂ under 2, or under 5 if that zero is sharp. The strongest peak of energy loss can lie far higher. Over 8 eV ε₁ often grazes zero, so the plasmon can be many eV wide, and another zero could have counted. Its energy hasn't been tested against measurement."], "values": {"unscreened_plasma_energy_of_free_electrons_eV": 3.08, "least_unscreened_plasma_energy_over_polarisations_eV": 2.73, "polarisation_of_plasmon_and_onset": "along a", "lowest_plasmon_eV": 12.99, "interband_onset_eV": null, "reflectance_percent": {"450 nm": 47, "550 nm": 47, "633 nm": 50, "650 nm": 51}, "permittivity_at_633_nm": {"ε1": 1.7, "ε2": 18}, "interband_ε2": {"0.5 eV": 56, "0.75 eV": 33, "1 eV": 30, "1.25 eV": 27, "1.5 eV": 21, "2 eV": 17, "3 eV": 14, "5 eV": 8.7}, "colour_CIELAB": {"L*": 75, "a*": 1, "b*": 0, "C*": 1}, "sunlight_absorbed_by_an_opaque_piece_percent": 46, "daylight_through_a_10_nm_film_percent": 27, "width_of_hyperbolic_range_eV": 0.0, "absorption_of_a_small_sphere_in_water_um2_per_um3": {"400 to 700 nm": 14, "700 to 1350 nm": 5.8}, "mean_interband_ε2_from_800_to_2500_nm": 31}, "structure": {"cell": {"a": 3.086, "b": 9.886, "c": 7.517}, "sites": [["Ti", "4c", 0, 0.0759, 0.25], ["Ti", "8f", 0, 0.3592, 0.0644], ["B", "4c", 0, 0.7406, 0.25], ["O", "4a", 0, 0, 0]], "relaxed_in": "r²SCAN", "starting_structure": "a calculated one from the Alexandria database"}, "ground_state": {"method": "r²SCAN", "program": "dft", "energy_above_hull_meV_per_atom": 18, "magnetic_order": "none"}, "notes_on_the_results": {"notes": ["The free electrons' plasma energy is 3.08 eV (3.5 along a, 2.7 along b and 3.0 along c). The plasmon is given for light polarised along a, where the crystal conducts best. That polarisation's ε₁ first rises through zero at 1.40 eV, but with an ε₂ of 20 that is too damped to count as a plasmon. The lowest zero that is sharp, or has little loss, is the plasmon at 12.99 eV.", "For light polarised along a, the ε₂ of the transitions between bands is already over 1 at 0.3 eV, the lowest energy that is looked at, so no onset is given. A clear window, in which it stays under 1 just above the plasmon, is looked for only where the plasmon lies under 5 eV.", "At 633 nm, depending on the polarisation, it reflects 53% along a, 49% along b and 49% along c, a contrast of 4 points.", "The absorption of a small sphere of it in water has no strong, clear peak between 0.5 and 5 eV, but rises to 57 μm² per μm³ by 5 eV. The sphere's plasmon needs ε₁ near −3.5 and a small ε₂.", "From 0.73 eV to 1.43 eV, ε₁ is negative for one polarisation and positive for another, and that is the widest of several such stretches. But to count as hyperbolic it has to be larger in size than ε₂ in both, and no such range is 0.05 eV wide. Within that stretch it comes nearest at 0.80 eV, where ε is −6.5 + 32i along a, −7.2 + 40i along b and 5.3 + 27i along c."]}, "run_times": {"this_property": ["r²SCAN single point with independent-particle optics (10 atoms, 576 k-points, 288-point k-mesh for the optics, 115 bands, k·p interpolation between the k-points): 1.9 min on 4 vCPUs (Intel Xeon)."]}}